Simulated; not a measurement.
{"formula": "MgGeO3", "space_group": "C2/c", "property": "point defect", "of": {"defect": "F on O's site", "site": ["O", "8f", 0.1172, 0.2566, 0.1182]}, "method": {"name": "HSE06 supercell at one k-point, with the atoms held where r²SCAN left them after a search in PBEsol, and corrected for its size", "program": "VASP 6.6.1, with our DFT code for the band gap and the permittivities, and pydefect 0.10.1 for the correction", "known_error": "Twenty donors' levels were 0.13 eV from measured ones on average, but the eight deeper than 0.1 eV were 0.3 off and the worst 1.2."}, "notes": ["Only the nearest neighbours are listed, so longer bonds may be left out.", "The remaining notes are on the crystal's structure and ground state.", "The gap in r²SCAN is typically 20 to 30% too narrow, by our tests."], "caution": "Some of these results are doubtful; see the notes after them.", "structure": {"cell": {"a": 9.604, "b": 8.931, "c": 5.163, "beta": 100.84}, "sites": [["Mg", "4e", 0, 0.0926, 0.25], ["Mg", "4e", 0, 0.7305, 0.25], ["Ge", "8f", 0.1997, 0.4052, 0.29], ["O", "8f", 0.116, 0.0904, 0.6309], ["O", "8f", 0.1172, 0.2566, 0.1182], ["O", "8f", 0.1389, 0.4302, 0.5981]], "relaxed_in": "r²SCAN", "starting_structure": "a measured one from the Crystallography Open Database"}, "values": {"host_band_gap_eV": 4.59, "stable_charges": [1, -1], "further_charges_may_be_stable": true, "transition_levels": [{"charges": "+1/-1", "above_valence_band_eV": 3.81, "below_conduction_band_eV": 0.78}]}, "ground_state": {"method": "r²SCAN", "program": "our DFT code", "energy_above_hull_meV_per_atom": 0, "magnetic_order": "none"}, "notes_on_the_results": {"notes": ["Charges from +1 to −1 were calculated, in a supercell of 80 atoms whose images lie 10.0 Å apart. There, at one mean-value k-point, away from Γ, VASP relaxed eleven defect structures with PBEsol, and then, with r²SCAN, the best at each charge that the defect held. A relaxation stops, often at its first step in the second functional, once it is predicted to gain under 4 meV more in the first or 8 meV in the second, and that gain is counted. One that runs out of steps may have up to 50 meV left. The size correction (after Kumagai and Oba) uses a static permittivity of 7.5 to 9.0 by axis. Of three sites it is on the one that is lowest at a charge of +1, by 0.32 and 0.95 eV in PBEsol. Its other charges were started only there, and on another site its levels may differ.", "VASP then ran HSE06 on three of the defect's structures and on the perfect cell, with the atoms held. Those are the states that were stable in r²SCAN or might become so, and the hybrid hasn't tested any other charge. The valence-band top is the perfect cell's highest level, moved by r²SCAN's step from its k-point to the true top, and the gap of 4.6 eV is HSE06's by our DFT code.", "As the Fermi level rises through the gap, the defect's charge goes from +1 to −1. (+1/−1) lies 3.81 eV above the valence-band top and 0.78 eV below the conduction-band bottom. It takes more than one electron at once, but there the charge 0 lies 0.03 eV higher, so near that a negative U isn't shown.", "Counting from the valence-band top, the study from r²SCAN's energies, in the same gap, has (+1/0) at 3.73 eV; (0/−1) at 3.76 eV.", "At a charge of +1, it has 1 Ge at 1.83 Å and 2 Mg at 2.18 to 2.22 Å, where O had 1 Ge at 1.71 Å and 2 Mg at 2.03 Å. At a charge of −1, it has 2 Mg at 1.88 to 1.99 Å and 1 Ge at 2.20 Å, where O had 1 Ge at 1.71 Å and 2 Mg at 2.03 Å, and lies 0.4 Å off the site.", "HSE06 often makes so wide a gap too narrow, by a few tenths of an eV or, in the widest, by over 2 eV, so levels may lie further from one edge or both than is given, and one just inside the true gap may be missed."]}, "run_times": {"this_property": ["Our DFT code, r²SCAN single point (20 atoms, 48 k-points): 9 s on 4 vCPUs (AMD EPYC).", "Our DFT code, HSE06 single point with band energies (20 atoms, 30 k-points, bands at 1 k-point): 48 s on 16 vCPUs (AMD EPYC).", "Our DFT code, r²SCAN single point with band energies (20 atoms, 90 k-points, bands at 4 k-points): 15 s on 4 vCPUs (AMD EPYC).", "Our DFT code, r²SCAN DFPT Γ-point phonons, permittivity and Born charges with their ground state (20 atoms, 48 k-points, further k-points of its own for the field's response): 42 s on 16 vCPUs (AMD EPYC).", "pydefect, finite-size charge corrections, 12 runs: 1 to 3 s each on 4 vCPUs, summing to 27 s.", "Its runs, timed or not, include those on the perfect crystal, and the semilocal search for the defect's structures."]}}